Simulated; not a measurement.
{"formula": "TiMnCu4Al2", "space_group": "P4/mmm", "property": "electric field gradients and quadrupole couplings", "method": {"name": "r²SCAN", "program": "dft", "known_error": "In our tests on 74 crystals, none a known magnet or with a U, 83 quadrupole couplings lay typically 10% from the measured ones, but small ones can be far off, and in four salts with nearly degenerate d orbitals Fe's Mössbauer splittings were mostly 1.6 to 3 times too large."}, "notes": ["The gradients are for atoms at rest. Vzz is the tensor's principal value of largest size. A coupling is the size of eQVzz/h, for the isotope's tabulated quadrupole moment Q (Stone, IAEA, INDC(NDS)-0833, 2021). A site's number counts its element's sites in the structure's order.", "At Ti, Mn, Al1 and Al2, a coarser mesh of k-points may change the gradient by up to a quarter, or by 0.04 × 10²¹ V/m² where it is small.", "The gradients are those of the magnetic state, whose order, uneven filling of the orbitals or slight distortion can give a site a gradient or an asymmetry that the structure's symmetry forbids. Where it makes a site's atoms differ, the largest is given. An NQR line leaves out the hyperfine field of that order, which would split it.", "The remaining notes are on the crystal's structure and ground state.", "r²SCAN can give a metal moments that are too large, or that the real one lacks, and can choose the wrong order."], "caution": "Some of these results are doubtful; see the notes after them.", "values": {"sites": {"Ti": {"Vzz_1e21_V_per_m2": -1.43, "asymmetry": 0.0, "isotope": "49Ti", "quadrupole_coupling_size_MHz": 8.54, "highest_NQR_line_MHz": 1.83}, "Mn": {"Vzz_1e21_V_per_m2": 0.37, "asymmetry": 0.0, "isotope": "55Mn", "quadrupole_coupling_size_MHz": 2.93, "highest_NQR_line_MHz": 0.878}, "Cu": {"Vzz_1e21_V_per_m2": 0.07, "asymmetry": 0.72, "Vzz_axis": "along c", "isotope": "63Cu", "quadrupole_coupling_size_MHz": 0.361, "highest_NQR_line_MHz": 0.196}, "Al1": {"Vzz_1e21_V_per_m2": -1.7, "asymmetry": 0.0, "isotope": "27Al", "quadrupole_coupling_size_MHz": 6.03, "highest_NQR_line_MHz": 1.81}, "Al2": {"Vzz_1e21_V_per_m2": 0.99, "asymmetry": 0.0, "isotope": "27Al", "quadrupole_coupling_size_MHz": 3.53, "highest_NQR_line_MHz": 1.06}}}, "structure": {"cell": {"a": 4.234, "c": 5.892}, "sites": [["Ti", "1a", 0, 0, 0], ["Mn", "1d", 0.5, 0.5, 0.5], ["Cu", "4i", 0, 0.5, 0.2494], ["Al", "1b", 0, 0, 0.5], ["Al", "1c", 0.5, 0.5, 0]], "relaxed_in": "r²SCAN", "starting_structure": "a calculated one from the Open Quantum Materials Database"}, "ground_state": {"method": "r²SCAN", "program": "dft", "energy_above_hull_meV_per_atom": 15, "magnetic_order": "ferromagnetic"}, "notes_on_the_results": {"notes": ["At Cu, a coarser mesh of k-points changes the gradient by 17%.", "By Löwdin's projections, Cu's d orbitals hold 9.70 electrons, and dxy + dx²−y² − (dxz + dyz)/2 − dz² is 0.00, with z along the axis of Vzz. These counts move charge from anions to cations, so they compare only between sites with like neighbours, and to about 0.03 electron. A positive imbalance makes Vzz more positive, but uneven p orbitals, which aren't counted, often outweigh it."]}, "run_times": {"this_property": ["r²SCAN single point with electric field gradients, 2 runs (8 atoms, spin-polarised): 33 s (1,694 k-points) and 60 s (3,872 k-points) on 16 vCPUs (AMD EPYC).", "r²SCAN single point (8 atoms, 1,152 k-points, spin-polarised): 28 s on 16 vCPUs (AMD EPYC).", "Together these used 32 vCPU-minutes."]}}